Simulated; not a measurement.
{"formula": "Zr(SeO3)2", "space_group": "P-3m1", "property": "refractive index and optical absorption", "method": {"name": "r²SCAN+rVV10 by independent particles, moved to HSE06's gap, without excitons, local fields, phonons or spin–orbit coupling", "program": "dft", "known_error": "In our tests on 54 crystals with direct gaps over 1.2 eV, it missed the refractive index measured below the gap by 3% on average, while Abbe numbers were about a quarter too high, and absorption near the edge was often only half the measured."}, "notes": ["Local fields would lower the index and the absorption most for light polarised perpendicular to its layers. In our tests on four layered semiconductors, that index less the one within the layers was 0.2 to 0.6 too high, so a large birefringence may be half the real one, and a small one many times too small or of the wrong sign.", "The remaining notes are on the crystal's structure and ground state.", "The gap in r²SCAN+rVV10 is typically 20 to 30% too narrow, by our tests."], "caution": "Some of these results are doubtful; see the notes after them.", "values": {"refractive_index_at_long_wavelengths": 1.89, "electronic_permittivity": 3.58, "refractive_index_at_589_nm": 1.93, "refractive_index_at_589_nm_by_polarisation": {"across c": 2.01, "along c": 1.78}, "birefringence_at_long_wavelengths": 0.211, "birefringence_at_589_nm": 0.229, "abbe_number": 32, "onset_of_direct_absorption_at_1_per_μm_eV": 5.57, "onset_above_band_gap_eV": 0.16, "onset_of_direct_absorption_at_10_per_μm_eV": 5.84, "direct_absorption_at_589_nm_per_μm": 0, "efficiency_of_an_ideal_solar_cell_0.5_μm_thick_by_direct_absorption_percent": 0.0}, "structure": {"cell": {"a": 5.553, "c": 5.243}, "sites": [["Zr", "1a", 0, 0, 0], ["Se", "2d", "1/3", "2/3", 0.3681], ["O", "6i", 0.176, 0.824, 0.2264]], "relaxed_in": "r²SCAN+rVV10", "starting_structure": "a calculated one from the Alexandria database"}, "ground_state": {"method": "r²SCAN+rVV10", "program": "dft", "energy_above_hull_meV_per_atom": 42, "magnetic_order": "none"}, "notes_on_the_results": {"notes": ["Every transition is moved up by 0.98 eV, which makes the least direct gap 5.57 eV, as in HSE06. The band gap in HSE06 is 5.41 eV, and without phonons nothing is absorbed between the two.", "The transition across r²SCAN+rVV10's least direct gap, at Γ, is weak: its Kane energy 2|p|²/m is 0.51 eV, as a mean over polarisations (0.77 across c and 0.00 along c). Several states lie at each end, and the Kane energy is summed over those at one end. The first transition at that point whose mean Kane energy is 1 eV or more lies 0.52 eV higher.", "Some polarisation reaches 1 per μm at 5.57 eV, and at 5.69 eV all of them do, a spread of 0.12 eV. By axis, it is first reached at 5.57 eV across c and 5.69 eV along c.", "Up to 13 eV, the mean ε₂, smoothed by 0.1 eV, has peaks of 7.3 at 6.8 eV, 5.3 at 7.8 eV and 3.2 at 11.0 eV.", "Spin–orbit coupling, which is left out, narrows the band gap by 0.07 eV, and may move the onsets by as much.", "The onsets share the error of HSE06's gap. In our tests on crystals other than halides to which it gave 4 to 6 eV, HSE06 missed 14 measured band gaps by 0.4 eV on average, nearly always too narrow, and 28 edges of absorption by as much, either way.", "The remaining notes are on the crystal's structure and ground state.", "The crystal lies 42 meV per atom above another structure of this formula, one built by analogy with a form of TiSe₂O₆, in space group P2_1/c."]}, "run_times": {"this_property": ["HSE06 single point with band energies (9 atoms, 48 k-points, bands at 3 k-points): 13 s on 16 vCPUs (AMD EPYC).", "r²SCAN+rVV10 single point with independent-particle optics, 2 runs (9 atoms, 150 k-points): 10 s (1 k-point for the optics, 24 empty bands) and 4.5 min (35 empty bands, k·p interpolation between the k-points) on 4 vCPUs (AMD EPYC).", "Together these used 22 vCPU-minutes."]}}